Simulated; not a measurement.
{"formula": "CeMn2I8", "space_group": "C2/m", "property": "magnetic ordering temperature, exchange couplings and magnons", "method": {"name": "r²SCAN+U+rVV10 (U = 1.7 eV on Mn) fit to collinear orders' energies, with a classical Monte Carlo", "program": "The DFT code and UppASD 6.0.2", "known_error": "On oxides and fluorides with a U it was mostly too low, and came within a quarter of the measured ordering temperature for 7 of 9 in our first test but only 1 of 11 in a second, where it gave 0.1 to 2 times the measured one, and it was far too high for a ferromagnetic iodide."}, "notes": ["The couplings are from the energies of collinear orders, with the relaxed crystal held. 10 runs were made, in cells of up to 22 atoms. The k-meshes have 18 to 36 points.", "The Curie–Weiss temperature is much rougher than an ordering temperature, and can have the wrong sign where couplings compete.", "A coupling's neighbours are the number of such pairs that an atom of its first site has, on average.", "With the same couplings, quantum spins S would have mean-field and Curie–Weiss temperatures (S + 1)/S times as large as these classical ones.", "With a U the couplings and magnons may still be too strong. Classical spins order too low, which can hide that in the temperature.", "The values leave out spin–orbit coupling.", "The remaining notes are on the crystal's structure and ground state.", "r²SCAN leaves the 4f electron of trivalent Ce at the Fermi level, which can make an insulator a metal. A partly filled 4f shell has several states in r²SCAN, and a calculation can end in one that is up to 0.1 eV per atom above the lowest.", "In our tests on five chlorides and bromides, the gap in r²SCAN with a U was up to 1.5 eV too narrow.", "With spin–orbit coupling a gap in r²SCAN+U+rVV10 is usually too narrow, so it needn't be nearer the real one than the gap without.", "r²SCAN+U+rVV10 can choose the wrong magnetic order, or give one to a crystal that really has none."], "caution": "The crystal's structure or ground state is in some doubt; see the notes after the results.", "structure": {"cell": {"a": 11.775, "b": 11.582, "c": 8.075, "beta": 115.25}, "sites": [["Ce", "2a", 0, 0, 0], ["Mn", "4i", 0.3402, 0, 0.3728], ["I", "4i", 0.1313, 0, 0.7623], ["I", "4i", 0.474, 0, 0.7418], ["I", "8j", 0.1861, 0.1859, 0.2376]], "relaxed_in": "r²SCAN+U+rVV10 (U = 1.7 eV on Mn)", "starting_structure": "a calculated one from the Alexandria database"}, "values": {"neel_temperature_K": null, "mean_field_temperature_K": null, "curie_weiss_temperature_K": -116, "model_keeps_the_order": true, "magnon_bandwidth_meV": null, "mean_spins_with_what_they_induce_μB": {"Mn": 5.0}, "chief_couplings": [{"pair": "Mn–Mn", "distance_Å": 3.43, "neighbours": 1, "spins": "opposed", "J_meV": -30.8}, {"pair": "Mn–Mn", "distance_Å": 7.7, "neighbours": 1, "spins": "parallel", "J_meV": 0.8}]}, "ground_state": {"method": "r²SCAN+U+rVV10", "program": "dft", "energy_above_hull_meV_per_atom": 106, "magnetic_order": "antiferromagnetic"}, "notes_on_the_results": {"notes": ["They are fitted to E = −Σ J e·e over pairs of unit vectors, so a positive J favours parallel spins. There are 3 couplings, out to 7.7 Å, which take in those of longer bonds. Of the couplings, 1 is too small to tell from none, and taken as none. The fit misses the energies by 0.09 meV per spin, where those energies span 32 meV per spin.", "All of one atom's couplings add up to: Mn +31.6 meV. In such a sum each counts as positive where it favours this order. In the model, parallel spins lie 31 meV per spin above this order, with the structure held.", "In the model this order is stable against every small turn, so no spiral, canting or other order lies lower.", "In a classical Monte Carlo (UppASD) it is disordered even at a twenty-fifth of the 122 K of mean field, so no ordering temperature or magnons are given. Its couplings of over a twentieth of the strongest join the spins only into small groups.", "The remaining notes are on the crystal's structure and ground state.", "The ground state's band edges weren't searched for again with spin–orbit coupling, so its gap with that may be too wide.", "Its Ce comes out tetravalent, with no moment, which is doubtful in a compound without N, O, F or Cl: in our tests Ce was trivalent in all 30 such compounds that had a gap and a measured structure, though most of their formulas ask for that. So the real crystal, if it exists, may have moments on Ce, and then a narrower gap or none, whatever the method's usual error."]}, "run_times": {"this_property": ["r²SCAN+U+rVV10 single point, 10 runs (spin-polarised): from 36 s (11 atoms, 36 k-points) to 3.0 min (22 atoms, 24 k-points) on 16 vCPUs, summing to 19 min.", "UppASD, classical Heisenberg Monte Carlo temperature scan with the model's ground state and spin waves (4 spins and 4 couplings per cell, supercells of some thousands of spins): 6 s on 16 vCPUs (AMD EPYC).", "Together these used 5.2 vCPU-hours."]}}